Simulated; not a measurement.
{"material": "amorphous Ge₁₀S₇₄Te₁₁Se₅", "family": "selector and phase-change alloys", "design": {"base": "S", "second": "Se", "second_percent": 5, "third": "Te", "third_percent": 11, "fourth": "Ge", "fourth_percent": 10}, "nominal_atomic_percent": {"Ge": 10.0, "S": 74.0, "Se": 5.0, "Te": 11.0}, "method": "One cell of this glass, which learned potentials quenched from the melt and DFT then relaxed. One cell's values scatter about the glass's. The melts were cooled under a load, which was chosen to bring six trial glasses near their measured densities. So fast a quench leaves more disorder than a real glass has, and the composition may really crystallise or unmix. VASP then calculated the cells in r²SCAN+rVV10 at one k-point, without spin. A cell counts as relaxed if no force is over 0.15 eV/Å. A learned potential proposes how the ions follow a strain or a field, and directions in which it slides are pinned. That can leave one cell's modulus a fifth too high. The moduli are Voigt's averages, an upper bound. Neighbours are counted within 0.4 Å of the sum of their covalent radii but not across four-membered rings, and their means are over the atoms. The mean bond length averages each kind of bond's median. The formation energy is from the elements' crystals and molecules, whose runs had their own cutoff and k-meshes, with no correction. The electrons' responses are plain r²SCAN's. The spectrum is of independent electrons on a finer mesh, with the empty bands raised by HSE06's shift. Tauc's line is fitted where α is 100,000 to 400,000 per cm. The index is at 1550 nm, from that spectrum alone. The index leaves out the defects' absorption, below the Tauc gap or under 0.25 eV in r²SCAN. A nearly gapless cell's index can be a fifth from the others'.", "check_against_measurements": {"summary": "Against measurements on chalcogenide films and glasses, this method's mean error, and its root-mean-square error in a change, were: density 3% low and 4% (32 cases, and 1 with no value); Young's modulus 14% low and 20% (32 cases); index 7% high and 11% (18 cases); dielectric constant κ 4% high and 24% (8 cases, and 2 with no value); Tauc gap 22% low and 29% (27 cases). Over amorphous materials of all sorts, they were 1% high and 2% for 50 bond lengths, and 1% high and 13% for 53 coordination numbers. Between like materials the Tauc gap did no better than predicting no change. There were too few cases to judge dielectric constant κ. No formation energy or thermal conductivity was compared.", "properties": {"density": {"bar": "met", "least_change_taken_as_resolved": "10%"}, "Young's modulus": {"bar": "missed, with an error in a change of 20%, against a bar of 13% and 44% for predicting no change", "least_change_taken_as_resolved": "22%"}, "refractive index": {"bar": "missed, with an error in a change of 11%, against a bar of 3.5% and 22% for predicting no change", "least_change_taken_as_resolved": "13%"}, "mean bond length": {"bar": "missed, with an error in a change of 2.7% among films, against a bar of 2% and 22% for predicting no change", "least_change_taken_as_resolved": "4%"}, "mean coordination number": {"bar": "missed, with an error in a change of 13% (15% among films), against a bar of 10% and 69% for predicting no change", "least_change_taken_as_resolved": "17%"}}, "failed": {"Tauc gap, between like materials": "an error in a change of 29%, against a bar of 9% and 24% for predicting no change"}}, "atoms_in_the_cell": {"Ge": 10, "S": 74, "Se": 5, "Te": 11}, "density_g_per_cm3": 2.927, "youngs_modulus_gpa": 14.168, "mean_coordination": 2.24, "mean_bond_length_angstrom": 2.233, "formation_energy_ev_per_atom": -0.002, "refractive_index": 2.409, "tauc_gap_ev": 1.591, "bulk_modulus_gpa": 11.974, "shear_modulus_gpa": 5.437, "hse06_gap_between_levels_at_gamma_ev": 0.66, "failures": ["It gave no response to a field. Its gap in r²SCAN is under 0.25 eV, which is too narrow for a finite field."], "structure_from_the_learned_potential": {"cubic_cell_side_angstrom": 14.162, "positions_angstrom": {"Ge": [[12.24, 9.703, 11.032], [2.533, 9.437, 6.025], [5.557, 5.058, 3.117], [13.164, 13.197, 12.071], [3.452, 7.955, 3.147], [10.869, 3.623, 9.664], [0.365, 7.156, 4.278], [12.884, 5.455, 6.621], [13.701, 2.265, 11.545], [4.843, 3.389, 5.413]], "S": [[8.243, 5.64, 1.346], [11.604, 6.992, 5.57], [12.97, 6.031, 8.778], [11.287, 3.966, 0.85], [5.158, 0.942, 1.753], [3.863, 7.798, 5.325], [4.466, 7.239, 12.541], [3.512, 0.623, 0.556], [0.514, 9.239, 5.087], [2.374, 9.423, 8.254], [9.882, 0.849, 5.39], [6.912, 4.076, 1.609], [2.311, 13.574, 1.684], [10.949, 5.802, 9.111], [12.258, 2.52, 8.26], [11.884, 3.433, 6.477], [11.705, 3.282, 11.705], [8.729, 3.212, 9.713], [11.522, 11.756, 11.607], [7.657, 10.098, 7.666], [8.182, 9.655, 11.894], [13.162, 13.495, 2.201], [0.721, 5.461, 5.663], [2.51, 6.789, 13.268], [8.029, 8.053, 4.844], [5.675, 2.016, 10.176], [11.854, 10.486, 1.554], [2.564, 0.246, 7.901], [8.631, 2.05, 6.491], [5.629, 9.925, 8.135], [6.081, 2.59, 12.072], [6.403, 4.995, 5.193], [2.712, 3.401, 11.834], [6.652, 10.956, 11.593], [5.369, 10.429, 2.445], [1.59, 6.912, 2.468], [1.82, 7.41, 8.375], [0.994, 12.291, 12.63], [12.145, 12.965, 7.066], [12.372, 0.413, 13.667], [2.882, 0.26, 9.944], [3.326, 11.435, 5.468], [13.399, 14.096, 5.952], [8.675, 10.448, 2.859], [4.917, 6.407, 8.259], [0.005, 1.555, 13.606], [6.859, 1.064, 6.797], [13.201, 4.645, 0.58], [3.727, 3.852, 3.513], [7.532, 6.863, 14.073], [12.269, 6.643, 12.431], [9.521, 9.425, 4.401], [0.454, 2.375, 3.196], [5.166, 7.003, 2.113], [3.695, 3.634, 7.326], [13.565, 0.384, 10.327], [5.687, 1.316, 5.129], [4.916, 0.082, 10.234], [11.115, 8.318, 12.431], [13.435, 11.705, 8.149], [0.97, 3.851, 10.862], [12.379, 6.996, 3.662], [4.02, 9.023, 11.669], [3.177, 6.512, 9.538], [11.24, 9.408, 9.046], [5.024, 10.482, 12.763], [8.584, 1.092, 0.297], [0.546, 10.364, 13.095], [5.656, 12.217, 3.353], [6.366, 13.456, 1.821], [3.338, 9.99, 2.209], [12.807, 9.813, 7.757], [6.261, 5.384, 9.293], [13.188, 6.659, 0.165]], "Se": [[9.65, 1.417, 3.264], [8.491, 6.025, 12.179], [0.408, 9.292, 11.161], [8.202, 8.079, 7.044], [1.985, 2.265, 7.143]], "Te": [[8.608, 2.431, 12.253], [7.331, 7.528, 10.511], [10.758, 3.815, 3.228], [10.972, 12.543, 2.608], [9.091, 0.052, 11.012], [9.757, 9.487, 0.872], [9.521, 13.192, 13.611], [1.947, 0.809, 3.746], [4.607, 11.989, 7.491], [2.711, 4.547, 14.0], [0.044, 12.628, 4.175]]}}, "structure_relaxed_by_dft": {"cubic_cell_side_angstrom": 14.059, "positions_angstrom": {"Ge": [[12.174, 9.533, 10.918], [2.442, 9.465, 5.918], [5.552, 5.032, 3.109], [13.025, 13.052, 12.006], [3.422, 7.925, 3.065], [10.741, 3.516, 9.569], [0.312, 7.132, 4.193], [12.781, 5.367, 6.555], [13.582, 2.199, 11.422], [4.756, 3.463, 5.473]], "S": [[8.282, 5.598, 1.403], [11.464, 6.92, 5.553], [12.837, 5.926, 8.718], [11.324, 3.868, 0.902], [5.275, 0.958, 1.799], [3.781, 7.804, 5.259], [4.465, 7.2, 12.428], [3.662, 0.727, 0.542], [0.431, 9.25, 4.941], [2.28, 9.468, 8.144], [9.767, 0.874, 5.428], [6.939, 4.021, 1.652], [2.344, 13.635, 1.593], [10.806, 5.697, 9.007], [12.13, 2.4, 8.173], [11.851, 3.31, 6.357], [11.59, 3.223, 11.612], [8.578, 3.103, 9.622], [11.421, 11.583, 11.493], [7.598, 10.06, 7.854], [8.188, 9.532, 11.856], [13.085, 13.468, 2.11], [0.738, 5.471, 5.619], [2.558, 6.74, 13.24], [7.762, 8.161, 4.957], [5.506, 2.024, 10.149], [12.028, 10.232, 1.758], [2.458, 0.261, 7.79], [8.561, 2.168, 6.451], [5.564, 10.032, 8.185], [5.937, 2.484, 12.05], [6.343, 5.036, 5.221], [2.7, 3.401, 11.581], [6.671, 10.857, 11.56], [5.435, 10.332, 2.387], [1.556, 6.882, 2.379], [1.739, 7.438, 8.272], [0.933, 12.134, 12.638], [12.008, 12.754, 6.919], [12.161, 0.377, 13.553], [2.755, 0.25, 9.823], [3.267, 11.434, 5.283], [13.181, 14.012, 5.884], [8.709, 10.264, 2.744], [4.827, 6.382, 8.209], [0.029, 1.497, 13.46], [6.792, 1.239, 6.902], [13.222, 4.591, 0.606], [3.683, 3.855, 3.521], [7.6, 6.827, 14.018], [12.23, 6.494, 12.283], [9.291, 9.528, 4.54], [0.381, 2.491, 3.091], [5.158, 6.955, 2.061], [3.537, 3.704, 7.349], [13.405, 0.301, 10.21], [5.566, 1.365, 5.253], [4.792, 0.069, 10.093], [11.027, 8.118, 12.279], [13.319, 11.552, 8.037], [0.921, 3.796, 10.67], [12.197, 6.889, 3.634], [4.016, 9.01, 11.622], [3.073, 6.565, 9.467], [11.146, 9.227, 8.934], [5.058, 10.418, 12.743], [8.727, 1.12, 0.375], [0.448, 10.196, 13.013], [5.737, 12.1, 3.325], [6.454, 13.351, 1.815], [3.395, 9.937, 2.066], [12.696, 9.658, 7.642], [6.136, 5.294, 9.253], [13.13, 6.577, 0.13]], "Se": [[9.59, 1.417, 3.285], [8.439, 5.908, 12.105], [0.442, 9.158, 11.043], [8.105, 8.035, 7.122], [1.868, 2.293, 7.06]], "Te": [[8.499, 2.387, 12.162], [7.285, 7.409, 10.402], [10.738, 3.811, 3.267], [11.009, 12.301, 2.579], [9.003, 0.024, 10.919], [9.987, 9.183, 0.947], [9.528, 13.091, 13.55], [1.928, 0.992, 3.639], [4.564, 12.014, 7.315], [2.763, 4.45, 13.785], [0.151, 12.673, 4.083]]}}, "run_times": ["melt and quench on a learned NEP in LAMMPS, and an anneal on PET-MAD-S 1.6, 6 runs (100 atoms): 1,057 to 2,474 s each on 4 vCPUs (AMD EPYC).", "r²SCAN+rVV10 relaxation in VASP, 6 runs (100 atoms): 642 to 2,337 s each on 16 vCPUs (AMD EPYC, Intel Xeon).", "r²SCAN response to a field in VASP, with no result, 2 runs: 109 to 123 s each on 16 vCPUs (AMD EPYC).", "r²SCAN+rVV10 elastic constants in VASP, 5 runs (100 atoms): 1,090 to 1,408 s each on 16 vCPUs (AMD EPYC, Intel Xeon).", "HSE06 levels in VASP, 4 runs (100 atoms): 169 to 1,323 s each on 16 vCPUs (AMD EPYC).", "r²SCAN optical spectrum in VASP, 4 runs (100 atoms): 604 to 780 s each on 16 vCPUs (AMD EPYC, Intel Xeon).", "r²SCAN response to a field in VASP, 2 runs (100 atoms): 1,781 to 3,397 s each on 16 vCPUs (AMD EPYC, Intel Xeon).", "r²SCAN+rVV10 force constants in VASP, 2 runs (100 atoms): 555 to 701 s each on 16 vCPUs (AMD EPYC, Intel Xeon).", "r²SCAN+rVV10 elastic constants in VASP, with no result: 179 s on 16 vCPUs (Intel Xeon)."]}